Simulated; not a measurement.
{"formula": "Sm2CoPdO6", "space_group": "P2_1/c", "property": "relaxed structure and formation energy", "method": {"name": "r²SCAN+U (U = 2.3 eV on Co)", "program": "our DFT code", "known_error": "On oxides and halides with a U in our tests, it missed measured formation enthalpies by 0.03 eV per atom and volumes by 1% on average. Its competing phases and elements may have used any of our builds. Put on one zero, their energies agreed within 0.13 meV per atom in nine of ten, but about one magnetic run in fifty ended in another state."}, "notes": ["A learned potential took the relaxation's first steps, and DFT finished it. No distortion of lower symmetry was looked for, except any that an order of spins or orbitals brings, so the crystal may be unstable against one.", "The hull is built from a list of measured and predicted phases of these elements, in the same method. Most of those were relaxed by a learned potential and then loosely by DFT, which in a few left the potential's cell as it was.", "The energies of the metals with a U, and of O₂, F₂ and Cl₂, each have a shift that is fitted to measured formation enthalpies.", "A label such as O1 counts that element's sites, in the structure's order.", "Our list of phases has no other structure of this formula, so none was compared.", "Sm is calculated as trivalent, with its 4f electrons held in the core, so their moment and levels are left out. Its PAW file is pslibrary's, regenerated with an added f projector that was set by agreement with VASP.", "Holding 4f in the core leaves false steps in formation energy from one lanthanide to the next. In our tests against measurement, and relative to La₂O₃, the sesquioxides in plain r²SCAN are bound too weakly by 0.4 eV for each Pr, 0.25 for Nd and 0.1 for Sm, and too strongly by up to 0.1 for Tb to Er and 0.2 for Tm. Gd's and Lu's, with 4f in the valence, are 0.15 and 0.2 too weak on that scale. The steps are smaller in alloys. The energy above the hull mostly cancels these steps. A frozen 4f shell overstates the lanthanides' contraction. In our r²SCAN tests against measured cells, insulators' volumes were typically 2% too large with Pr or Nd and 1 to 2% too small with Dy to Tm, against 0.5% too large with Y, La or Lu. Sm's empty 4f level may really lie below the conduction band, and narrow the gap.", "Its gap is called direct or indirect in the zone of the magnetic cell, which is twice as large as the crystal's primitive cell and folds its bands.", "In our tests on oxides, the gap in r²SCAN with a U missed measured ones by 0.5 eV on average, and was about as often too wide as too narrow.", "r²SCAN+U can choose the wrong magnetic order, or give one to a crystal that really has none."], "caution": "Some of these results are doubtful; see the notes after them.", "values": {"formation_energy_eV_per_atom": -2.444, "energy_above_hull_meV_per_atom": 0, "band_gap_eV": 1.5, "gap_is_direct": false, "least_direct_gap_eV": 1.64, "density_g_per_cm3": 7.88, "volume_Å3_per_atom": 11.85, "magnetic_order_without_4f_moments": "antiferromagnetic", "kind_of_order_is_decided_in_this_method": true, "net_moment_without_4f_moments_μB_per_formula_unit": 0.0, "dimensions_of_bonding": 3, "is_polar": false, "nearest_neighbours_Å": {"Pd–O": 2.01, "Co–O": 2.02, "Sm–O": 2.31}, "neighbours": {"Sm": "8 O at 2.31 to 2.70 Å [1 more O at 3.19 Å]", "Co": "6 O (2 at 2.02, 2 at 2.08 and 2 at 2.09 Å) [CoO₆ octahedron]", "Pd": "6 O (2 at 2.01, 2 at 2.02 and 2 at 2.03 Å) [PdO₆ octahedron]", "O1": "1 Pd at 2.02 Å, 1 Co at 2.09 Å (Pd–O–Co 146°) and 3 Sm (1 at 2.34, 1 at 2.55 and 1 at 2.69 Å)", "O2": "1 Pd at 2.03 Å, 1 Co at 2.08 Å (Pd–O–Co 146°) and 3 Sm (1 at 2.35, 1 at 2.53 and 1 at 2.70 Å)", "O3": "1 Pd at 2.01 Å, 1 Co at 2.02 Å (Pd–O–Co 145°) and 2 Sm at 2.31 and 2.36 Å"}, "shortest_distances_of_other_pairs_Å": {"Sm–Pd": 3.13, "Sm–Co": 3.13, "Sm–Sm": 3.78, "Co–Pd": 3.85}, "lowest_mixture_of_other_formulas": [{"formula": "Sm2Pd2O7", "space_group": "Fd-3m", "share_of_atoms": 0.367, "formation_energy_eV_per_atom": -2.175, "structure_is_from": "Alexandria"}, {"formula": "Sm2O3", "space_group": "Ia-3", "share_of_atoms": 0.25, "formation_energy_eV_per_atom": -3.818, "structure_is_from": "the Materials Project"}, {"formula": "Co3O4", "space_group": "Fd-3m", "share_of_atoms": 0.233, "formation_energy_eV_per_atom": -1.309, "structure_is_from": "the Materials Project"}, {"formula": "Sm2Pd2O5", "space_group": "P4_2/m", "share_of_atoms": 0.15, "formation_energy_eV_per_atom": -2.475, "structure_is_by_analogy": true}], "energy_above_that_mixture_meV_per_atom": -15}, "structure": {"cell": {"a": 5.357, "b": 5.751, "c": 9.374, "beta": 124.85}, "sites": [["Sm", "4e", 0.229, 0.0712, 0.7501], ["Co", "2a", 0, 0, 0], ["Pd", "2d", 0.5, 0, 0.5], ["O", "4e", 0.1415, 0.1932, 0.4479], ["O", "4e", 0.2572, 0.702, 0.4454], ["O", "4e", 0.3559, 0.0348, 0.2504]], "relaxed_in": "r²SCAN+U (U = 2.3 eV on Co)", "before_relaxation": {"source": "a calculated one from the Alexandria database", "space_group": "P2_1/c", "cell": {"a": 5.399, "b": 5.822, "c": 9.44, "beta": 124.87}, "sites": [["Sm", "4e", 0.228, 0.073, 0.7499], ["Co", "2a", 0, 0, 0], ["Pd", "2d", 0.5, 0, 0.5], ["O", "4e", 0.1366, 0.1938, 0.4461], ["O", "4e", 0.2553, 0.6991, 0.4444], ["O", "4e", 0.3568, 0.0379, 0.2479]]}}, "notes_on_the_results": {"notes": ["Through its 8 O, Sm shares faces with 1 Co and 1 Pd, edges with 4 Sm, 2 Co and 2 Pd, and corners with 6 Sm, 1 Co and 1 Pd. Through its 6 O, Co shares faces with 2 Sm, edges with 4 Sm, and corners with 2 Sm and 6 Pd. Through its 6 O, Pd shares faces with 2 Sm, edges with 4 Sm, and corners with 2 Sm and 6 Co.", "The formation energy is relative to rhombohedral Sm, Co's fitted energy, fcc Pd (ferromagnetic in r²SCAN, unlike the real metal; the moments lower that metal by about 10 meV per Pd atom) and O₂'s fitted energy.", "Occupations of the d shells' natural orbitals, out of 1 for each spin, with U = 2.3 eV on Co: Co, majority 1.00 × 3, 0.96 × 2 and minority 0.97 × 2, 0.15, 0.13, 0.07.", "The electrons with a U may settle in several states, and this is the lowest that a search found in this cell."]}, "run_times": {"relaxation_and_ground_state": ["The learned potential PET-OMat, first guess at the structure, which DFT may not use (20 atoms): 9 s on 4 vCPUs (AMD EPYC).", "Our DFT code, r²SCAN+U single point, 13 runs: from 5 s (20 atoms, 24 k-points, light settings) to 33 s (40 atoms, 12 k-points, spin-polarised, light settings) on 4 vCPUs (AMD EPYC), summing to 3.6 min.", "Our DFT code, r²SCAN+U single point, 8 runs: from 9 s (40 atoms, 18 k-points, spin-polarised, light settings) to 45 s (40 atoms, 96 k-points, spin-polarised) on 16 vCPUs (AMD EPYC), summing to 2.3 min.", "Our DFT code, r²SCAN+U search for the lowest filling of the orbitals, 2 runs (spin-polarised, light settings): 37 s (40 atoms, 9 k-points) and 63 s (20 atoms, 12 k-points) on 4 vCPUs (AMD EPYC).", "Our DFT code, r²SCAN+U relaxation, 3 runs (20 atoms): from 9 s (36 k-points, 9 steps) to 13 s (180 k-points, 4 steps) on 16 vCPUs (AMD EPYC), summing to 35 s.", "Our DFT code, r²SCAN+U single point with band energies, 2 runs (40 atoms, 96 k-points, spin-polarised): 36 s (bands at 20 k-points) and 51 s (bands at 61 k-points) on 16 vCPUs (AMD EPYC).", "Together these used 91 vCPU-minutes."]}}